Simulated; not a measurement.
{"formula": "Cs3Sb2Br9", "space_group": "P-3m1", "property": "relaxed structure and ground state", "method": {"name": "PBE", "program": "VASP 6.6.1", "in_general": "The crystal is relaxed with density functional theory in VASP, a plane-wave PAW code, using PBE, a GGA functional, with spin. DFT starts from a learned potential's guess (PET-MAD or PET-OMat) where that lies near the starting structure, and from the starting structure too where the guess goes far. A few collinear magnetic orders are tried wherever a moment survives, and the relaxation keeps the starting symmetry unless such an order lowers it. All this is at 0 K, for perfectly ordered crystals, without zero-point energy, spin–orbit coupling, a Hubbard U or long-range dispersion forces. VASP gives the energies, forces and stresses, and our own optimiser moves the atoms and the cell, with the stress corrected for the finite cutoff."}, "structure": {"cell": {"a": 8.149, "c": 9.958}, "sites": [["Cs", "1a", 0, 0, 0], ["Cs", "2d", "1/3", "2/3", 0.3298], ["Sb", "2d", "1/3", "2/3", 0.816], ["Br", "3e", 0.5, 0, 0], ["Br", "6i", 0.174, 0.826, 0.6676]], "relaxed_in": "PBE", "starting_structure": "a measured one from the Crystallography Open Database", "before_relaxation": {"space_group": "P-3m1", "cell": {"a": 7.93, "c": 9.716}, "sites": [["Cs", "1a", 0, 0, 0], ["Cs", "2d", "1/3", "2/3", 0.315], ["Sb", "2d", "1/3", "2/3", 0.82], ["Br", "3e", 0.5, 0, 0], ["Br", "6i", 0.163, 0.837, 0.655]]}}, "values": {"volume_Å3_per_atom": 40.91, "density_g_per_cm3": 3.95, "formation_energy_eV_per_atom": -1.21, "band_gap_eV": 2.01, "least_direct_gap_eV": 2.01, "magnetic_order": "none"}, "measured": ["Measured at an unlisted temperature: a = 7.930 Å and c = 9.716 Å (Izvestiya Akademii Nauk SSSR, Neorganicheskie Materialy 29, 410, 1993; COD 1537138). The relaxed volume is 8.2% larger. In the measured cell, the relaxed fractional coordinates put every atom within 0.20 Å of its measured place."], "notes_on_the_results": {"notes": ["Relaxed Cs₃Sb₂Br₉: space group P-3m1, 14 atoms in the primitive cell, 40.91 Å³ per atom, 3.95 g/cm³", "Neighbours: Cs1 has 12 Br (6 at 4.07 and 6 at 4.12 Å) [CsBr₁₂ cuboctahedron]. Cs2 has 12 Br (3 at 4.04, 3 at 4.05 and 6 at 4.08 Å) [CsBr₁₂ cuboctahedron]. Sb has 6 Br (3 at 2.69 and 3 at 2.98 Å). Br1 has 2 Sb at 2.98 Å (180° apart) and 4 Cs (2 at 4.04 and 2 at 4.07 Å). Br2 has 1 Sb at 2.69 Å and 4 Cs (1 at 4.05, 2 at 4.08 and 1 at 4.12 Å).", "DFT ends in this structure both from the starting structure and from a learned potential's guess.", "Formation energy: −1.210 eV per atom, from bcc Cs (space group Im-3m), rhombohedral Sb (space group R-3m) and solid Br₂ (space group Cmce).", "Magnetism: no moments survive from a start with parallel spins.", "Band gap (PBE): 2.01 eV, direct, at Γ."]}, "run_times": {"this_calculation": ["VASP, PBE single point, 2 runs (14 atoms, 18 k-points, spin-polarised, light settings): 80 to 86 s each on 16 vCPUs (AMD EPYC).", "The learned potential PET-OMat, finite-difference Hessian to precondition DFT's relaxation, 3 runs (14 atoms): 9 to 14 s each on 4 vCPUs (AMD EPYC), summing to 36 s.", "VASP, PBE relaxation, 3 runs (14 atoms): from 2.5 min (9 k-points, 5 steps) to 4.9 min (36 k-points, 5 steps) on 16 vCPUs (AMD EPYC), summing to 11 min.", "VASP, PBE single point with band energies (14 atoms, 18 k-points, bands at 70 k-points): 3.9 min on 16 vCPUs (Intel Xeon).", "Together these used 4.8 vCPU-hours."]}}